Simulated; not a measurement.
{"formula": "TbZn12", "space_group": "I4/mmm", "property": "orbital make-up of the electronic states", "method": {"name": "r²SCAN, with Löwdin's projections of the states", "program": "our DFT code", "known_error": "In our tests on 61 crystals, our DFT code and VASP agreed within 0.05 eV on a centre and 1 point on a share nine times in ten, but another choice of orbitals often changes a share by 10 to 60% of itself, and typically moves a centre by 0.1 eV, or by 0.3 for an early metal's d and 0.7 for a metal's p."}, "notes": ["Our DFT code projects the states on free atoms' orbitals, made orthogonal by Löwdin's method, and our own script averages over energy, so counts and shares are approximate.", "A shell's centre is the mean energy of the middle 80% of its filled states, over all its element's atoms, and its marks are the means around their 10% and 90% points. Its count includes its share of the bonds, so a formally empty shell has one too.", "In our tests against measurement (in arXiv:1505.05245 and arXiv:2007.11150), r²SCAN put the d states of Zn and Cd 1.6 to 3.2 eV too high.", "Energies are from the Fermi level, and states are counted down to −17 eV. A shell may have gaps between its marks, so its centre is a mean and needn't be a level. Weight in a distant band can pull a mark far out, and the centre too.", "Densities of states are of both spins, and are converged to about 5%, except beside narrow peaks and in dips. Those at the Fermi level are averaged over about 0.1 eV, so beside a steep edge they take in its tail.", "The d shell of Tb is wide enough to take in part of the neighbours' states, so its weight in the filled states and at the Fermi level can be too high.", "The remaining notes are on the crystal's structure and ground state.", "Tb is calculated as trivalent, with its 4f electrons held in the core, so their moment and levels are left out. Its PAW file is pslibrary's, regenerated with an added f projector that was set by agreement with VASP."], "caution": "Some of these results are doubtful; see the notes after them.", "structure": {"cell": {"a": 8.756, "c": 5.117}, "sites": [["Tb", "2a", 0, 0, 0], ["Zn", "8f", 0.25, 0.25, 0.25], ["Zn", "8i", 0.3546, 0, 0], ["Zn", "8j", 0.2818, 0.5, 0]], "relaxed_in": "r²SCAN", "starting_structure": "a calculated one from the Materials Project"}, "values": {"filled_shells": {"Tb 5d": {"electrons_per_atom": 3.3, "centre_eV": -2.22, "lower_mark_eV": -7.0, "upper_mark_eV": -0.5}, "Zn 3d": {"electrons_per_atom": 10.0, "centre_eV": -7.83, "lower_mark_eV": -8.6, "upper_mark_eV": -7.2}}, "states_at_the_fermi_level_per_eV_per_atom": 0.18, "mean_states_per_eV_per_atom_in_ranges_from_the_fermi_level": {"−1.5 to 0 eV": 0.31, "−0.3 to 0 eV": 0.2, "0 to 0.3 eV": 0.18, "0 to 1.5 eV": 0.21}, "shares_at_the_fermi_level_percent": {"Tb 5d": 22, "Zn 3d": 3, "the rest": 75}, "states_at_the_fermi_level_per_eV_per_atom_of_its_element": {"Tb 5d": 0.52, "Zn 3d": 0.005}}, "ground_state": {"method": "r²SCAN", "program": "our DFT code", "energy_above_hull_meV_per_atom": 0, "magnetic_order_without_4f_moments": "none"}, "notes_on_the_results": {"notes": ["Within 1.5 eV of the Fermi level the density of states, per eV and atom and averaged over about 0.1 eV, is highest (0.40) at −0.75 eV. Within 1.5 eV of the Fermi level it is lowest (0.17) at +0.90 eV.", "The rest of the states lies in shells that aren't named, such as most elements' outer s, or in no orbital, as between the atoms. At the Fermi level it is so large that the named shells are a poor description. Most metals' empty p shells aren't projected on, so their neighbours' counts and shares take in part of that weight."]}, "run_times": {"this_property": ["Our DFT code, r²SCAN single point with density of states (13 atoms, 8×8×8 k-mesh, 15×15×15 k-mesh for the density of states): 37 s on 16 vCPUs (AMD EPYC)."]}}